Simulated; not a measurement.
{"formula": "NaAlAs2O7", "space_group": "P2_1/c", "property": "effective masses", "method": {"name": "r²SCAN without spin–orbit coupling or phonons, as the bare bands' conductivity masses, averaged over each edge's carriers at 300 K", "program": "The DFT code and BoltzTraP2 26.3.1", "known_error": "We have no test on bands as narrow as its holes', whose masses depend strongly on the functional, and whose real carriers often hop as small polarons, while in our tests the electrons' masses of 12 semiconductors were 8% off HSE06's."}, "notes": ["A carrier's mass is the harmonic mean over directions.", "The distance to the next band is the least at one k-point, among the states within 0.1 eV of the edge.", "Values are capped at 50 mₑ. A heavier mass is only rough, and the interpolation's noise can make it far too light.", "Coordinates of k are in the reciprocal axes of the conventional cell.", "The remaining notes are on the crystal's structure and ground state.", "The gap in r²SCAN is typically 20 to 30% too narrow, by our tests."], "values": {"electron_mass_mₑ": 0.48, "electron_masses_by_direction_mₑ": {"at 10° from c": 0.43, "at 10° from the normal to the bc plane": 0.48, "along b": 0.53}, "electron_density_of_states_mass_mₑ": 0.47, "effective_density_of_conduction_states_at_300_K_per_cm3": 8e+18, "conduction_bottom_at": "Γ", "distance_to_the_next_conduction_band_eV": 1.4, "hole_mass_mₑ": 5.5, "hole_masses_by_direction_mₑ": {"along c": 2.6, "along b": 6.6, "normal to the bc plane": "over 50"}, "hole_density_of_states_mass_mₑ": 6.9, "effective_density_of_valence_states_at_300_K_per_cm3": 4.6e+20, "valence_top_at": "zone-boundary point k = (0.5, 0, 0)", "distance_to_the_next_valence_band_eV": 0.0}, "structure": {"cell": {"a": 6.932, "b": 8.127, "c": 9.558, "beta": 107.58}, "sites": [["Na", "4e", 0.1922, 0.1389, 0.0306], ["Al", "4e", 0.2798, 0.726, 0.9939], ["As", "4e", 0.0568, 0.5358, 0.2024], ["As", "4e", 0.4847, 0.0885, 0.7078], ["O", "4e", 0.073, 0.6831, 0.0844], ["O", "4e", 0.0986, 0.6051, 0.3744], ["O", "4e", 0.1655, 0.5593, 0.8529], ["O", "4e", 0.2319, 0.1254, 0.7128], ["O", "4e", 0.3751, 0.5912, 0.6168], ["O", "4e", 0.4668, 0.5962, 0.1331], ["O", "4e", 0.4797, 0.7448, 0.8962]], "relaxed_in": "r²SCAN", "starting_structure": "a measured one from the Crystallography Open Database"}, "ground_state": {"method": "r²SCAN", "program": "dft", "energy_above_hull_meV_per_atom": 0, "magnetic_order": "none"}, "notes_on_the_results": {"notes": ["Holes, whose edge lies at the zone-boundary point k = (0.5, 0, 0): 2.64 mₑ along c, 6.57 along b and 86 normal to the bc plane, with a harmonic mean of 5.53. Their density-of-states mass, with all bands and valleys, is 6.94 mₑ. At the edge's own wavevector, the next band lies 0.17 eV lower. Among the states within 0.1 eV of the edge, that vertical distance falls to zero."]}, "run_times": {"this_property": ["r²SCAN single point with band energies, 5 runs (44 atoms, 24 k-points): from 18 s (bands at 39 k-points) to 72 s (bands at 256 k-points) on 16 vCPUs (AMD EPYC), summing to 4.6 min.", "BoltzTraP2, band interpolation and Boltzmann transport (44 atoms, 7 bands, 537 irreducible k-points): 5 s on 4 vCPUs (Intel Xeon).", "Together these used 74 vCPU-minutes."]}}